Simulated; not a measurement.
{"formula": "ZnSb2O4", "space_group": "P4_2/mbc", "property": "point defect", "of": {"defect": "Li on Zn's site"}, "method": {"name": "HSE06 supercell at one k-point, with the atoms held where r²SCAN left them after a search in PBEsol, and corrected for its size", "program": "VASP 6.6.1, with our DFT code for the band gap and the permittivities, and pydefect 0.10.1 for the correction", "known_error": "Only two deep acceptors' levels were checked, which were 0.06 and 0.13 eV deeper than measured; it binds localised holes less deeply than our study in r²SCAN, by up to 2 eV in the widest gaps."}, "notes": ["Charges from +1 to −1 were calculated, in a supercell of 56 atoms whose images lie 10.4 Å apart. There, at one mean-value k-point, away from Γ, VASP relaxed ten defect structures with PBEsol, and then, with r²SCAN, the best at each charge that the defect held. A relaxation stops, often at its first step in the second functional, once it is predicted to gain under 4 meV more in the first or 8 meV in the second, and that gain is counted. One that runs out of steps may have up to 50 meV left. The size correction (after Kumagai and Oba) uses a static permittivity of 10.3 to 11.8 by axis.", "Only the nearest neighbours are listed, so longer bonds may be left out.", "The remaining notes are on the crystal's structure and ground state.", "The gap in r²SCAN is typically 20 to 30% too narrow, by our tests."], "caution": "Some of these results are doubtful; see the notes after them.", "structure": {"cell": {"a": 8.559, "c": 5.949}, "sites": [["Zn", "4d", 0, 0.5, 0.25], ["Sb", "8h", 0.1633, 0.1782, 0], ["O", "8g", 0.1806, 0.6806, 0.25], ["O", "8h", 0.138, 0.4043, 0]], "relaxed_in": "r²SCAN", "starting_structure": "a measured one from the Crystallography Open Database"}, "values": {"host_band_gap_eV": 3.63, "stable_charges": [0, -1], "further_charges_may_be_stable": true, "transition_levels": [{"charges": "0/-1", "above_valence_band_eV": null, "below_conduction_band_eV": null}]}, "ground_state": {"method": "r²SCAN", "program": "our DFT code", "energy_above_hull_meV_per_atom": 0, "magnetic_order": "none"}, "notes_on_the_results": {"notes": ["VASP then ran HSE06 on two of the defect's structures and on the perfect cell, with the atoms held. Those are the states that were stable in r²SCAN or might become so, and the hybrid hasn't tested any other charge. The valence-band top is the perfect cell's highest level, moved by r²SCAN's step from its k-point to the true top, and the gap of 3.6 eV is HSE06's by our DFT code. These values leave out spin–orbit coupling, which hardly changes the ground state's gap.", "As the Fermi level rises through the gap, the defect's charge goes from 0 to −1. (0/−1) isn't settled: at a charge of 0, the study in r²SCAN, with self-interaction taken out, traps its hole, and the hybrid binds it less than that study does, and by under 0.6 eV if at all, on a structure from that study. It isn't known whether the defect can turn positive.", "Counting from the valence-band top, the study from r²SCAN's energies, in the same gap, has (0/−1) at 0.71 eV. That study's energy at a charge of 0 isn't plain r²SCAN's, whose self-interaction tends to spread a carrier. The trapped hole's energy is taken from its orbital, as calculated in the same structure without that carrier.", "At a charge of −1, it has 6 O at 2.11 to 2.17 Å, where Zn had 6 O at 2.07 to 2.19 Å.", "With self-interaction taken out, the study in r²SCAN traps a hole 0.71 eV from the valence-band top, at a charge of 0. Methods can differ by half an eV or more on such a carrier, even on one structure.", "At a charge of −1 at least one starting structure didn't settle, or rearranged the whole cell, and is left out.", "These further numbers aren't settled. A state at a charge of 0 isn't counted, since a carrier is bound less than in r²SCAN with its self-interaction taken out. If it is counted, then by HSE06's own states, at 0 and −1, (0/−1) lies 0.09 eV inside the valence band.", "No starting structure put a second hole into the first one's distortion, so a state with two may lie lower than any here, which would deepen its level or add one.", "HSE06 often makes so wide a gap too narrow, by a few tenths of an eV or, in the widest, by over 2 eV, so levels may lie further from one edge or both than is given, and one just inside the true gap may be missed.", "The remaining notes are on the crystal's structure and ground state.", "Learned potentials relaxed some other structures of this formula and put them higher, and DFT didn't calculate them, so one may still be lower."]}, "run_times": {"this_property": ["Our DFT code, r²SCAN single point (28 atoms, 24 k-points): 15 s on 4 vCPUs (AMD EPYC).", "Our DFT code, HSE06 single point with band energies (28 atoms, 16 k-points, bands at 2 k-points): 1.8 min on 16 vCPUs (AMD EPYC).", "Our DFT code, r²SCAN single point with band energies (28 atoms, 54 k-points, bands at 4 k-points): 21 s on 4 vCPUs (AMD EPYC).", "Our DFT code, r²SCAN DFPT Γ-point phonons, permittivity and Born charges with their ground state (28 atoms, 24 k-points, further k-points of its own for the field's response): 74 s on 16 vCPUs (AMD EPYC).", "pydefect, finite-size charge corrections, 14 runs: 2 to 3 s each on 4 vCPUs (AMD EPYC), summing to 31 s.", "Its runs, timed or not, include those on the perfect crystal, and the semilocal search for the defect's structures."]}}